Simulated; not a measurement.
{"formula": "YPdAs", "space_group": "P6_3mc", "property": "Bader charges", "method": {"name": "r²SCAN, with Bader's analysis of the density", "program": "our DFT code", "known_error": "In our tests on over 100 crystals, our DFT code's and VASP's mean charges of an element differed by 0.01 e in the median, and by about 0.3 e at most, in perchlorates, where our DFT code's match a calculation with all the electrons."}, "notes": ["A Bader charge is not an oxidation state: in a salt it's usually smaller, and in an alloy it also counts how the atoms share the space.", "Our own script averages the atoms' charges, and gives any maximum of the density on a bond between two like atoms of a non-metal or metalloid to those atoms.", "Electrons between the atoms, as in an electride, count as an atom's unless the density has a maximum there."], "caution": "The crystal's structure or ground state is in some doubt; see the notes after the results.", "values": {"mean_charges_e": {"Y": 1.8, "Pd": -0.79, "As": -1.01}, "mean_basin_volumes_Å3": {"Y": 15.1, "Pd": 21.3, "As": 23.3}}, "structure": {"cell": {"a": 4.308, "c": 7.436}, "sites": [["Y", "2a", 0, 0, 0], ["Pd", "2b", "1/3", "2/3", 0.2267], ["As", "2b", "1/3", "2/3", 0.7737]], "relaxed_in": "r²SCAN", "starting_structure": "a calculated one from the Open Quantum Materials Database"}, "ground_state": {"method": "r²SCAN", "program": "our DFT code", "energy_above_hull_meV_per_atom": 17, "magnetic_order": "none"}, "notes_on_the_results": {"notes": ["The remaining notes are on the crystal's structure and ground state.", "Another structure of this formula, one built by analogy with a form of TbPdAs, in space group Pnma, lies 17 meV per atom below the crystal."]}, "run_times": {"this_property": ["Our DFT code, r²SCAN single point with Bader charges (6 atoms, 1,008 k-points): 24 s on 4 vCPUs (Intel Xeon)."]}}